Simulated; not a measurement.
{"formula": "Sr8PtSi2O14", "space_group": "C2", "property": "point defect", "of": {"defect": "N on O's site", "site": ["O", "4c", 0.0383, 0.5033, 0.7598]}, "method": {"name": "r²SCAN supercell at one k-point, searched from several starting structures in PBEsol, corrected for its size, and set against HSE06's band edges", "program": "VASP 6.6.1, with our DFT code for the band edges and the permittivity, and pydefect 0.10.1 for the correction", "known_error": "Twenty-four acceptors' levels were 0.26 eV from measured ones on average, and mostly too deep; formation energies were 0.5 eV off for Schottky and Frenkel pairs, nearly all in halides, and a like calculation of neutral oxygen vacancies was 0.8 eV off."}, "notes": ["The band edges are HSE06's, by our DFT code, 4.0 eV apart. Aligned by the mean electrostatic potential, HSE06's valence-band top lies 0.89 eV below r²SCAN's, and its conduction-band bottom 0.47 eV above r²SCAN's, whose gap is 2.67 eV with the supercell's settings. These values leave out spin–orbit coupling, which narrows the ground state's gap by 0.10 eV. Unless it is said below, a deep level stays put while those edges move, so its depth changes by that edge's shift.", "Each charge's spin was chosen at a k-point that splits degenerate levels, and in PBEsol unless another came close there, so a higher one may be the true one. Only the nearest neighbours are listed, so longer bonds may be left out.", "The remaining notes are on the crystal's structure and ground state.", "In our tests on compounds of Rh, Ir, Pd, Pt or Au with oxygen or a halogen, the gap in r²SCAN was typically 30 to 50% narrower than HSE06's, which may itself be too wide."], "caution": "Some of these results are doubtful; see the notes after them.", "structure": {"cell": {"a": 18.93, "b": 5.729, "c": 7.183, "beta": 110.54}, "sites": [["Sr", "4c", 0.0225, 0, 0.8007], ["Sr", "4c", 0.0924, 0.4808, 0.4596], ["Sr", "4c", 0.167, 0.5014, 0.9956], ["Sr", "4c", 0.1852, 0.9958, 0.292], ["Pt", "2a", 0, 0.5003, 0], ["Si", "4c", 0.1712, 0.9787, 0.7063], ["O", "4c", 0.0383, 0.5033, 0.7598], ["O", "4c", 0.0802, 0.261, 0.1414], ["O", "4c", 0.0799, 0.7381, 0.1406], ["O", "4c", 0.0874, 0.0205, 0.541], ["O", "4c", 0.1737, 0.0283, 0.9315], ["O", "4c", 0.1974, 0.7086, 0.6965], ["O", "4c", 0.2302, 0.1551, 0.6565]], "relaxed_in": "r²SCAN", "starting_structure": "a calculated one from the Materials Project"}, "values": {"stable_charges": null, "transition_levels": null, "formation_energy_with_fermi_level_at_valence_band_top_eV": null, "formation_energy_with_fermi_level_in_mid_gap_eV": null}, "ground_state": {"method": "r²SCAN", "program": "our DFT code", "energy_above_hull_meV_per_atom": 3, "magnetic_order": "none"}, "notes_on_the_results": {"notes": ["Charges from +1 to −1 were calculated, in a supercell of 100 atoms whose images lie 10.1 Å apart. There, at one mean-value k-point, away from Γ, VASP relaxed twelve defect structures with PBEsol, and then, with r²SCAN, the best at each charge that the defect held. A relaxation stops, often at its first step in the second functional, once it is predicted to gain under 4 meV more in the first or 8 meV in the second, and that gain is counted. One that runs out of steps may have up to 50 meV left. The size correction (after Kumagai and Oba) uses a static permittivity of 12.1 to 19.3 by axis. Of three sites it is on the one that is lowest at a charge of −1, by 0.24 and 0.31 eV in PBEsol. Its other charges were started only there, and on another site its levels may differ. Of the seven sites that O has, only three were calculated.", "The defect's levels aren't settled, since at a charge of +1 a run didn't finish or didn't settle.", "The study goes on without counting those runs of the defect, so none of the numbers below is settled. As the Fermi level rises through the gap, the defect's charge goes from +1 to 0, then −1. (+1/0) lies 1.11 eV above the valence-band top and 2.92 eV below the conduction-band bottom. (0/−1) lies 1.88 eV above the valence-band top and 2.15 eV below the conduction-band bottom. A missing state could only deepen the acceptor level.", "At a charge of −1, it has 1 Pt at 2.11 Å and 5 Sr at 2.46 to 2.84 Å, where O had 1 Pt at 2.09 Å and 5 Sr at 2.43 to 2.92 Å. At a charge of 0, with one unpaired electron and 68% of the atoms' spin on one N, it has 1 Pt at 1.99 Å and 5 Sr at 2.49 to 2.94 Å, where O had 1 Pt at 2.09 Å and 5 Sr at 2.43 to 2.92 Å. At a charge of +1, with two unpaired electrons and 87% of the atoms' spin on one N and one Pt, it has 1 Pt at 1.87 Å and 4 Sr at 2.58 to 3.02 Å, where O had 1 Pt at 2.09 Å and 5 Sr at 2.43 to 2.92 Å (of which 1 Sr is now 2.92 Å away).", "Formation energy, not settled: 3.56 eV with the Fermi level in mid-gap (2.59 eV at the valence-band top and 1.55 eV at the conduction-band bottom), under the conditions of growth that favour the defect most, with chemical potentials, counted from the elements at 0 K, of −1.03 eV for N and −1.78 eV for O, in equilibrium with N₂ gas at 1000 K and 1 bar, elemental Pt, solid Sr₄PtO₆ from the Materials Project and solid SrO from the Materials Project. These energies put the crystal 3 meV per atom above its competing phases of other formulas, which is within the functional's error, so it is taken as level with them, which narrows the chemical potentials' range or fixes them.", "At a charge of 0 the defect can capture an electron from the conduction-band bottom, which frees 2.15 eV. Its luminescence isn't settled, since its levels aren't, so these numbers are only for information. The atoms then move, by 2.6 amu^½ Å in mass-weighted distance, and give 0.90 eV to phonons, so the emission peaks at 1.25 eV. Of that relaxation, 0.37 eV is the correction for the cell's size, mostly for the ions' polarisation beyond it. The motion and its forces are only those within the cell. By the forces that set off that motion, the phonons' mean energy is 52 meV, and so the Huang–Rhys factor is 17. That makes the band 0.51 eV wide at half its height in the cold, and 0.58 eV at 300 K. The two states' parabolas cross 0.44 eV up, which is the classical barrier to capture without light. Any error in HSE06's gap passes into these energies.", "At a charge of +1 at least one starting structure didn't settle, or rearranged the whole cell, and is left out."]}, "run_times": {"this_property": ["Our DFT code, r²SCAN single point (25 atoms, 24 k-points): 17 s on 4 vCPUs (AMD EPYC).", "Our DFT code, HSE06 single point with band energies (25 atoms, 36 k-points, bands at 3 k-points): 3.5 min on 16 vCPUs (AMD EPYC).", "Our DFT code, r²SCAN single point with band energies (25 atoms, 48 k-points, bands at 4 k-points): 38 s on 4 vCPUs (AMD EPYC).", "Our DFT code, r²SCAN DFPT Γ-point phonons, permittivity and Born charges with their ground state (25 atoms, 48 k-points, further k-points of its own for the field's response): 2.1 min on 16 vCPUs (AMD EPYC).", "pydefect, finite-size charge corrections, 12 runs: 2 to 3 s each on 4 vCPUs, summing to 26 s.", "Its runs, timed or not, include those on the perfect crystal, and any on an element, but not those behind its hull of competing phases."]}}